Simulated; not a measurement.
{"formula": "BaThV2O8", "space_group": "P-3m1", "property": "spin–orbit splittings at the band edges", "method": {"name": "r²SCAN with spin–orbit coupling", "program": "dft", "known_error": "In our tests on 11 semiconductors with no atom heavier than tellurium, r²SCAN's split-off energies were typically 5% under the measured ones (in Carrier and Wei, arXiv:cond-mat/0403409), while its gaps are usually too narrow, and its spin splittings have had only one test against measurement (Sakano et al., arXiv:1205.3005)."}, "notes": ["The bands, and so the gap, were made self-consistent with spin–orbit coupling, with no atom moved.", "The crystal has an inversion, which with time reversal keeps every level twofold, so no band's spins are split.", "The remaining notes are on the crystal's structure and ground state.", "In our tests on thirteen oxides of pentavalent V, the gap in r²SCAN was from 13% narrower than the measured one to 30% wider, and more often wider."], "caution": "The crystal's structure or ground state is in some doubt; see the notes after the results.", "structure": {"cell": {"a": 5.767, "c": 7.666}, "sites": [["Ba", "1a", 0, 0, 0], ["Th", "1b", 0, 0, 0.5], ["V", "2d", "1/3", "2/3", 0.2241], ["O", "2d", "1/3", "2/3", 0.0104], ["O", "6i", 0.1692, 0.8308, 0.2973]], "relaxed_in": "r²SCAN", "starting_structure": "a calculated one from the Alexandria database"}, "values": {"r²SCAN_gap_without_the_coupling_eV": 4.01, "r²SCAN_gap_with_the_coupling_eV": 3.98, "valence_top_at": "Γ", "conduction_bottom_at": "Γ", "valence_spin_splitting_meV": 0, "valence_spin_splitting_coefficient_α_eV_Å": 0, "conduction_spin_splitting_meV": 0, "conduction_spin_splitting_coefficient_α_eV_Å": 0}, "ground_state": {"method": "r²SCAN", "program": "dft", "energy_above_hull_meV_per_atom": 56, "magnetic_order": "none"}, "notes_on_the_results": {"notes": ["Without the coupling, neither edge is a threefold level that lies clear of the other bands, so no split-off energy is given.", "The remaining notes are on the crystal's structure and ground state.", "The crystal lies 56 meV per atom above another structure of this formula, one built by analogy with a form of BaThP₂O₈, in space group C2/c."]}, "run_times": {"this_property": ["r²SCAN+SOC single point with band energies (12 atoms, 48 k-points, with a search for the band edges over many further k-points): 7 s on 16 vCPUs (AMD EPYC)."]}}